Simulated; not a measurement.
{"material": "Fm-3m Rh₂P(111) on Pnma GeSe(100)", "family": "metals on semiconductors and insulators", "design": {"substrate": "GeSe", "film": "Rh2P", "fit": 1}, "method": "One abrupt interface between two stoichiometric slabs in vacuum, at 0 K, with the film strained to the substrate. Indices are on the axes of each space group's standard setting. Each crystal was relaxed beforehand in r²SCAN+rVV10 in VASP. The learned potential PET-MAD ranked its faces and endings, and with D3 chose the arrangement, and but for magnetic metals and some other magnets set the film's thinning and inner displacements and each slab's far face, which DFT holds as they are. r²SCAN+rVV10 in our DFT code (PAW, 480 eV, dipole correction) relaxed up to 6 Å on each side of the interface, and the same atoms of each slab alone, for up to three pairs of endings. The values are those of the pair with the highest work of separation less the cost of its two cuts, which is the potential's less what the bare slabs gain in DFT. Band edges are those of the unstrained bulk crystals in HSE06, plus any spin–orbit shift from r²SCAN in VASP, lined up by the atoms' potentials in each slab's middle, and followed to the interface along any field there.", "check_against_measurements": {"summary": "The barriers were compared with published measurements on 249 pairs, whatever face was measured and with a pair's two barriers related by its measured gap, and were 0.45 eV off for electrons and 0.53 for holes (root mean square), with the largest misses on wide gaps. Their differences between two substrates under one metal beat predicting none, though for electrons only narrowly without the gaps of over 5 eV, but those between two metals on one substrate didn't: they were 0.44 eV off against 0.38, though 70% of those measured at 0.2 eV or more had the right sign. The works were compared with those of 62 pairs, mostly from liquid drops on ceramics or glass and then raised by 28% (the median by which the solid metals' calculated surface energies exceed their liquids' measured surface tensions), and were 0.76 J/m² too high on average, most of all on nitrides, SiC and diamond, and their differences were worse than predicting none (1.04 against 0.54 J/m²). The dipole is unchecked. Where two metals' barriers were calculated to differ by 0.65 eV or more, the measured difference was typically a third of that, so a ranking of metals is the calculation's, and may not hold in real contacts. The 25 electron barriers that were calculated at 0.6 eV or less, with 1.5 eV or more for holes, were 0.5 eV too low on average. About a fifth of the library was added after this comparison: most of its magnets, ordered alloys and semimetals, every crystal of over 24 atoms, and those with Pr, Nd or a noble gas. Eleven electron barriers with those metals, seven of them Cr's, were then 0.77 eV off, or 0.43 without Cr on BN, which was 2.2 eV too low. Three more were stopped unfinished.", "properties": {"electron barrier": {"bar": "missed, with an error in a change of substrate of 0.63 eV, against a bar of 0.40 and 1.31 for predicting no change", "least_change_taken_as_resolved": "0.65 eV"}, "hole barrier": {"bar": "missed, with an error in a change of substrate of 0.80 eV, against a bar of 0.40 and 1.71 for predicting no change", "least_change_taken_as_resolved": "0.8 eV"}}, "failed": {"a barrier's change between two metals on one substrate": "an error of 0.44 eV, against a bar of 0.40 and 0.38 for predicting no change", "work of separation": "an error in a change of 1.04 J/m², against a bar of 0.45 and 0.54 for predicting no change"}}, "known_limit": "Against measurements of liquid metals on crystals with a gap, this method's works of separation did worse than predicting no change. They are those of ideal, clean faces, and can be many times the measured ones, above all on diamond, SiC and nitrides.", "warnings": ["Nothing tests how far the two crystals would react in time, or whether this interface could be grown. Other faces, endings or oxygen contents can give very different values."], "caution": "Some of these results are doubtful; see the notes after them.", "substrate": {"formula": "GeSe", "space_group": "Pnma", "lattice_lengths_A": [10.904, 3.785, 4.571], "face": "(100)", "cells_in_the_ending": 1, "outer_planes_before_relaxing": "GeSe, GeSe at 2.6 Å", "on_the_relaxed_bare_face": "each element's outermost atom lies at a depth of 0.0 Å for Ge and 0.2 Å for Se", "hse06_gap_eV": 1.33, "r2scan_rvv10_gap_without_spin_orbit_coupling_eV": 1.04, "spin_orbit_coupling_included": true, "bare_ionisation_energy_eV": 4.96, "bare_electron_affinity_eV": 3.63}, "film": {"formula": "Rh2P", "space_group": "Fm-3m", "lattice_lengths_A": [5.498, 5.498, 5.498], "face": "(111)", "cells_in_the_ending": 1, "outer_planes_before_relaxing": "Rh, P at 0.8 Å, Rh at 1.6 Å", "on_the_relaxed_bare_face": "each element's outermost atom lies at a depth of 0.0 Å for Rh and 0.7 Å for P", "note": "The lattice lengths are the unstrained crystal's, and the bare levels the strained film's.", "bare_work_function_eV": 4.7}, "fit": "4 cells of Rh₂P(111) on 3 of GeSe(100), with [10-1] along [010], in 51.9 Å² and 108 atoms; the film is strained by +1.8% and −2.6% in the plane and +0.8% along its normal", "values": {"electron_barrier_eV": 0.75, "hole_barrier_eV": 0.59, "work_of_separation_J_per_m2": 1.28, "shortest_distance_across_A": 2.43, "interface_dipole_eV": 0.32}, "standard_errors": {}, "definitions": {"electron_barrier_eV": "The substrate's conduction edge less the Fermi level.", "hole_barrier_eV": "The Fermi level less the substrate's valence edge.", "work_of_separation_J_per_m2": "The energy to part the interface into two relaxed slabs, with the film still strained.", "shortest_distance_across_A": "The shortest distance between an atom of the substrate and one of the film.", "interface_dipole_eV": "How far joining raises the film's levels against the substrate's, from where a common vacuum level puts them."}, "search": ["the learned potential PET-MAD, with D3's dispersion, relaxed 32 placings, and has a work of separation of 1.38 J/m² for this one", "GeSe ends, before relaxing and in one cell of its face, in GeSe, GeSe at 2.6 Å", "Rh₂P ends, before relaxing and in one cell of its face, in Rh, P at 0.8 Å, Rh at 1.6 Å"], "other_endings": [], "bonding": "shortest distance across 2.43 Å (Rh–Ge, the film's atom first); contacts within 1.17 times their covalent radii and 0.7 Å of both atoms' shortest: Rh–Ge 7.7 per nm² at 2.43–2.50 Å, Rh–Se 3.9 per nm² at 2.47–2.65 Å", "structure": {"cell_A": [[3.785, 0.0, 0.0], [0.0, 13.713, 0.0], [0.0, 0.0, 51.2]], "symbols": "Ge Se Se Ge Ge Se Se Ge Ge Se Se Ge Ge Se Se Ge Ge Se Se Ge Ge Se Se Ge Ge Se Se Ge Ge Se Se Ge Ge Se Se Ge Ge Se Se Ge Ge Se Se Ge Ge Se Se Ge Ge Se Se Ge Ge Se Se Ge Ge Se Se Ge Rh P Rh Rh P Rh Rh P Rh Rh P Rh Rh P Rh Rh P Rh Rh P Rh Rh P Rh Rh P Rh Rh P Rh Rh P Rh Rh P Rh Rh P Rh Rh P Rh Rh P Rh Rh P Rh", "substrate_atoms": 60, "positions_from_the_learned_potential_A": [[2.83, 2.82, 6.67], [0.94, 4.54, 6.88], [2.84, 2.26, 9.14], [0.94, 0.55, 9.35], [2.84, 4.04, 12.18], [0.95, 2.34, 12.45], [2.84, 0.05, 14.68], [0.95, 1.75, 14.95], [2.84, 2.82, 17.63], [0.95, 4.52, 17.9], [2.84, 2.23, 20.13], [0.95, 0.53, 20.4], [2.84, 4.04, 23.09], [0.95, 2.34, 23.35], [2.84, 0.05, 25.58], [0.95, 1.75, 25.85], [2.88, 2.77, 28.48], [1.02, 4.48, 28.82], [2.85, 2.17, 30.98], [0.95, 0.44, 31.24], [2.83, 7.39, 6.67], [0.94, 9.11, 6.88], [2.84, 6.83, 9.14], [0.94, 5.12, 9.35], [2.84, 8.61, 12.18], [0.95, 6.91, 12.45], [2.84, 4.62, 14.68], [0.95, 6.33, 14.95], [2.84, 7.39, 17.63], [0.95, 9.09, 17.9], [2.84, 6.81, 20.13], [0.95, 5.1, 20.4], [2.84, 8.61, 23.09], [0.95, 6.91, 23.35], [2.84, 4.62, 25.58], [0.95, 6.33, 25.85], [2.93, 7.55, 28.68], [0.98, 9.15, 29.27], [3.02, 6.58, 31.11], [1.1, 4.91, 31.31], [2.83, 11.96, 6.67], [0.94, 13.68, 6.88], [2.84, 11.4, 9.14], [0.94, 9.69, 9.35], [2.84, 13.18, 12.18], [0.95, 11.48, 12.45], [2.84, 9.19, 14.68], [0.95, 10.9, 14.95], [2.84, 11.96, 17.63], [0.95, 13.66, 17.9], [2.84, 11.38, 20.13], [0.95, 9.67, 20.4], [2.84, 13.18, 23.09], [0.95, 11.48, 23.35], [2.84, 9.19, 25.58], [0.95, 10.9, 25.85], [2.63, 11.87, 28.58], [0.81, 13.6, 28.75], [2.72, 11.7, 31.17], [0.34, 9.74, 31.75], [1.78, 6.11, 44.53], [1.78, 8.4, 43.8], [3.68, 7.27, 42.98], [1.78, 8.47, 41.41], [3.68, 7.33, 40.61], [1.78, 6.2, 39.83], [3.68, 7.39, 38.23], [1.78, 6.27, 37.41], [1.79, 8.53, 36.63], [1.75, 6.33, 34.91], [1.75, 8.61, 34.3], [3.58, 7.81, 33.18], [3.68, 2.68, 44.53], [3.67, 4.97, 43.8], [1.78, 3.84, 42.98], [3.68, 5.04, 41.41], [1.78, 3.91, 40.61], [3.68, 2.77, 39.83], [1.78, 3.98, 38.22], [3.67, 2.83, 37.47], [3.66, 5.14, 36.61], [3.64, 2.85, 35.1], [3.65, 5.07, 34.29], [1.75, 3.96, 33.44], [1.78, 12.96, 44.53], [1.78, 1.55, 43.8], [3.68, 0.42, 42.98], [1.78, 1.61, 41.41], [3.68, 0.48, 40.61], [1.78, 13.06, 39.83], [3.68, 0.53, 38.25], [1.8, 13.1, 37.47], [1.77, 1.68, 36.68], [1.85, 13.14, 35.09], [1.77, 1.69, 34.35], [3.74, 0.57, 33.51], [3.68, 9.53, 44.53], [3.67, 11.83, 43.8], [1.78, 10.7, 42.98], [3.68, 11.9, 41.41], [1.78, 10.76, 40.61], [3.68, 9.63, 39.83], [1.79, 10.8, 38.24], [3.68, 9.67, 37.46], [3.7, 11.97, 36.68], [3.68, 9.76, 35.08], [3.75, 12.02, 34.33], [1.77, 10.85, 33.4]], "relaxed_positions_A": [[2.83, 2.82, 6.67], [0.94, 4.54, 6.88], [2.84, 2.26, 9.14], [0.94, 0.55, 9.35], [2.84, 4.04, 12.18], [0.95, 2.34, 12.45], [2.84, 0.05, 14.68], [0.95, 1.75, 14.95], [2.84, 2.82, 17.63], [0.95, 4.52, 17.9], [2.84, 2.23, 20.13], [0.95, 0.53, 20.4], [2.84, 4.04, 23.09], [0.95, 2.34, 23.35], [2.84, 0.05, 25.58], [0.95, 1.75, 25.85], [2.88, 2.77, 28.42], [1.0, 4.48, 28.78], [2.87, 2.17, 30.89], [0.94, 0.44, 31.24], [2.83, 7.39, 6.67], [0.94, 9.11, 6.88], [2.84, 6.83, 9.14], [0.94, 5.12, 9.35], [2.84, 8.61, 12.18], [0.95, 6.91, 12.45], [2.84, 4.62, 14.68], [0.95, 6.33, 14.95], [2.84, 7.39, 17.63], [0.95, 9.09, 17.9], [2.84, 6.81, 20.13], [0.95, 5.1, 20.4], [2.84, 8.61, 23.09], [0.95, 6.91, 23.35], [2.84, 4.62, 25.58], [0.95, 6.33, 25.85], [2.95, 7.52, 28.73], [0.99, 9.13, 29.3], [2.99, 6.57, 31.13], [1.08, 4.83, 31.3], [2.83, 11.96, 6.67], [0.94, 13.68, 6.88], [2.84, 11.4, 9.14], [0.94, 9.69, 9.35], [2.84, 13.18, 12.18], [0.95, 11.48, 12.45], [2.84, 9.19, 14.68], [0.95, 10.9, 14.95], [2.84, 11.96, 17.63], [0.95, 13.66, 17.9], [2.84, 11.38, 20.13], [0.95, 9.67, 20.4], [2.84, 13.18, 23.09], [0.95, 11.48, 23.35], [2.84, 9.19, 25.58], [0.95, 10.9, 25.85], [2.7, 11.88, 28.51], [0.86, 13.59, 28.7], [2.73, 11.68, 31.1], [0.34, 9.76, 31.75], [1.78, 6.11, 44.57], [1.78, 8.4, 43.83], [3.67, 7.27, 43.01], [1.78, 8.47, 41.45], [3.67, 7.33, 40.65], [1.78, 6.2, 39.86], [3.67, 7.39, 38.26], [1.77, 6.28, 37.44], [1.78, 8.54, 36.66], [1.75, 6.36, 34.92], [1.73, 8.62, 34.33], [3.56, 7.85, 33.17], [3.67, 2.68, 44.57], [3.67, 4.98, 43.83], [1.78, 3.84, 43.01], [3.67, 5.04, 41.45], [1.78, 3.91, 40.65], [3.67, 2.77, 39.86], [1.77, 3.98, 38.24], [3.67, 2.84, 37.48], [3.66, 5.18, 36.64], [3.66, 2.87, 35.11], [3.65, 5.09, 34.31], [1.76, 3.99, 33.49], [1.78, 12.96, 44.57], [1.78, 1.55, 43.83], [3.67, 0.42, 43.01], [1.78, 1.61, 41.45], [3.67, 0.48, 40.65], [1.78, 13.06, 39.86], [3.68, 0.54, 38.28], [1.8, 13.11, 37.49], [1.78, 1.68, 36.69], [1.84, 13.13, 35.1], [1.8, 1.71, 34.34], [3.76, 0.6, 33.55], [3.67, 9.54, 44.57], [3.67, 11.83, 43.83], [1.78, 10.7, 43.01], [3.67, 11.9, 41.45], [1.78, 10.76, 40.65], [3.67, 9.63, 39.86], [1.79, 10.8, 38.27], [3.68, 9.69, 37.48], [3.71, 11.98, 36.7], [3.67, 9.79, 35.1], [3.74, 12.05, 34.31], [1.75, 10.83, 33.41]], "largest_force_eV_per_A": 0.015}, "notes_on_the_results": {"warnings": ["The calculated cell of GeSe differs in shape from its measured one by over 5%, so the fit and the strains may not be the real crystal's."]}, "run_times": ["structure search with the learned potential PET-MAD and D3 (108 atoms): 235 s on 16 vCPUs (AMD EPYC).", "r²SCAN+rVV10 potentials and edges of a bulk crystal in our DFT code (8 atoms): 7 s on 16 vCPUs (AMD EPYC).", "HSE06 band edges of a bulk crystal in our DFT code (8 atoms): 10 s on 16 vCPUs (AMD EPYC).", "r²SCAN+rVV10 relaxation of a slab in our DFT code, 3 runs (48 to 108 atoms): 45 to 270 s each on 16 vCPUs (AMD EPYC).", "r²SCAN+rVV10 single point of a slab in our DFT code, 3 runs (48 to 108 atoms): 44 to 227 s each on 16 vCPUs (AMD EPYC)."]}